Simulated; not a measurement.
{"formula": "AlV3O9", "space_group": "C2/c", "property": "Raman spectrum", "method": {"name": "harmonic modes at Γ, from force constants, Born charges and Raman tensors by perturbation theory in r²SCAN, with Placzek's formula for a powder's areas at 532 nm and 300 K, off resonance", "program": "The DFT code, with our own scripts for the modes, their symmetries and their areas", "known_error": "In our tests on 40 insulators, half of 110 measured Raman lines were met within 1.4%, and nine in ten within 7%; the line of largest area was the one that is measured strongest in 8 of 10 crystals (whose spectra we took from memory), and no efficiency was set against a measured one."}, "notes": ["Strongest means of largest area. Widths aren't calculated, and a narrow line may stand taller.", "Only a few kinds of bond are examined in naming a mode's motion, so it may also stretch others.", "The remaining notes are on the crystal's structure and ground state.", "In our tests on thirteen oxides of pentavalent V, the gap in r²SCAN was from 13% narrower than the measured one to 30% wider, and more often wider."], "caution": "Some of these results are doubtful; see the notes after them.", "structure": {"cell": {"a": 13.834, "b": 6.854, "c": 9.838, "beta": 125.85}, "sites": [["Al", "4c", 0.25, 0.25, 0], ["V", "4e", 0, 0.4858, 0.25], ["V", "8f", 0.1248, 0.1031, 0.1823], ["O", "4a", 0, 0, 0], ["O", "8f", 0.0734, 0.3337, 0.1939], ["O", "8f", 0.1033, 0.3762, 0.9076], ["O", "8f", 0.1693, 0.0355, 0.8476], ["O", "8f", 0.2333, 0.1294, 0.1586]], "relaxed_in": "r²SCAN", "starting_structure": "a calculated one from the Alexandria database"}, "values": {"lines_allowed_by_symmetry": 33, "strongest_line_cm-1": 1018, "strongest_line_percent_of_area": 45, "strongest_line_efficiency_1e-9_per_cm_per_sr": 630, "total_efficiency_1e-9_per_cm_per_sr": 1400, "lines": [{"frequency_cm-1": 82, "symmetry": "Bg", "area_percent_of_strongest": 3, "kinetic_energy_and_motion": "O 59%, V 41%"}, {"frequency_cm-1": 124, "symmetry": "Bg", "area_percent_of_strongest": 2, "kinetic_energy_and_motion": "O 95%"}, {"frequency_cm-1": 132, "symmetry": "Ag", "area_percent_of_strongest": "<1", "kinetic_energy_and_motion": "O 69%, V 31%"}, {"frequency_cm-1": 166, "symmetry": "Ag", "area_percent_of_strongest": 2, "kinetic_energy_and_motion": "O 71%, V 29%"}, {"frequency_cm-1": 169, "symmetry": "Bg", "area_percent_of_strongest": 1, "kinetic_energy_and_motion": "O 73%, V 27%"}, {"frequency_cm-1": 172, "symmetry": "Bg", "area_percent_of_strongest": "<1", "kinetic_energy_and_motion": "O 64%, V 36%"}, {"frequency_cm-1": 190, "symmetry": "Ag", "area_percent_of_strongest": 6, "kinetic_energy_and_motion": "O 72%, V 28%"}, {"frequency_cm-1": 198, "symmetry": "Bg", "area_percent_of_strongest": 2, "kinetic_energy_and_motion": "O 63%, V 37%"}, {"frequency_cm-1": 231, "symmetry": "Ag", "area_percent_of_strongest": 7, "kinetic_energy_and_motion": "O 70%, V 30%"}, {"frequency_cm-1": 263, "symmetry": "Ag", "area_percent_of_strongest": 2, "kinetic_energy_and_motion": "O 78%, V 22%"}, {"frequency_cm-1": 267, "symmetry": "Bg", "area_percent_of_strongest": 6, "kinetic_energy_and_motion": "O 84%, V 16%"}, {"frequency_cm-1": 284, "symmetry": "Ag", "area_percent_of_strongest": 10, "kinetic_energy_and_motion": "O 81%, V 19%"}, {"frequency_cm-1": 284, "symmetry": "Bg", "area_percent_of_strongest": "<1", "kinetic_energy_and_motion": "O 67%, V 33%"}, {"frequency_cm-1": 309, "symmetry": "Bg", "area_percent_of_strongest": "<1", "kinetic_energy_and_motion": "O 84%, V 16%"}, {"frequency_cm-1": 315, "symmetry": "Ag", "area_percent_of_strongest": 10, "kinetic_energy_and_motion": "O 96%"}, {"frequency_cm-1": 334, "symmetry": "Bg", "area_percent_of_strongest": "<1", "kinetic_energy_and_motion": "O 82%, V 18%"}, {"frequency_cm-1": 345, "symmetry": "Bg", "area_percent_of_strongest": 4, "kinetic_energy_and_motion": "O 81%, V 19%"}, {"frequency_cm-1": 356, "symmetry": "Ag", "area_percent_of_strongest": 13, "kinetic_energy_and_motion": "O 98%"}, {"frequency_cm-1": 378, "symmetry": "Ag", "area_percent_of_strongest": 4, "kinetic_energy_and_motion": "O 93%"}, {"frequency_cm-1": 386, "symmetry": "Ag", "area_percent_of_strongest": 15, "kinetic_energy_and_motion": "O 84%, V 16%"}, {"frequency_cm-1": 425, "symmetry": "Bg", "area_percent_of_strongest": 1, "kinetic_energy_and_motion": "O 80%, V 20%"}, {"frequency_cm-1": 485, "symmetry": "Bg", "area_percent_of_strongest": 2, "kinetic_energy_and_motion": "V 63%, O 37%"}, {"frequency_cm-1": 486, "symmetry": "Ag", "area_percent_of_strongest": 7, "kinetic_energy_and_motion": "V 56%, O 44%"}, {"frequency_cm-1": 520, "symmetry": "Ag", "area_percent_of_strongest": "<1", "kinetic_energy_and_motion": "V 74%, O 26%"}, {"frequency_cm-1": 570, "symmetry": "Bg", "area_percent_of_strongest": "<1", "kinetic_energy_and_motion": "V 72%, O 28%"}, {"frequency_cm-1": 760, "symmetry": "Bg", "area_percent_of_strongest": 1, "kinetic_energy_and_motion": "O 76%, V 24%; stretches V–O"}, {"frequency_cm-1": 817, "symmetry": "Ag", "area_percent_of_strongest": "<1", "kinetic_energy_and_motion": "O 71%, V 29%; stretches V–O"}, {"frequency_cm-1": 880, "symmetry": "Bg", "area_percent_of_strongest": 6, "kinetic_energy_and_motion": "O 67%, V 33%; stretches V–O"}, {"frequency_cm-1": 880, "symmetry": "Ag", "area_percent_of_strongest": 6, "kinetic_energy_and_motion": "O 65%, V 35%; stretches V–O"}, {"frequency_cm-1": 977, "symmetry": "Bg", "area_percent_of_strongest": "<1", "kinetic_energy_and_motion": "O 86%; stretches V–O"}, {"frequency_cm-1": 985, "symmetry": "Ag", "area_percent_of_strongest": 5, "kinetic_energy_and_motion": "O 96%; stretches V–O"}, {"frequency_cm-1": 1018, "symmetry": "Ag", "area_percent_of_strongest": 100, "kinetic_energy_and_motion": "O 85%; stretches V–O"}, {"frequency_cm-1": 1052, "symmetry": "Bg", "area_percent_of_strongest": "<1", "kinetic_energy_and_motion": "O 75%, V 25%; stretches V–O"}], "optical_modes_by_where_symmetry_allows_them": {"Raman": "16Ag + 17Bg", "infrared": "21Au + 21Bu"}, "mean_electronic_permittivity": 3.71}, "ground_state": {"method": "r²SCAN", "program": "dft", "energy_above_hull_meV_per_atom": 7, "magnetic_order": "none"}, "notes_on_the_results": {"notes": ["In the vibration at 1018 cm⁻¹, with the largest move of an atom taken as 0.1 Å, the first-order changes of length include −0.04 to +0.12 Å for V–O (1.66 to 1.76 Å long, and changing most at 1.66) and −0.09 to −0.05 Å for Al–O (1.88 to 1.92 Å long, and changing most at 1.88).", "For the three strongest lines, the sites with at least 15% of the kinetic energy are: O3 (42%), O4 (23%) and O5 (18%) in the Ag line at 1018 cm⁻¹; O3 (50%) and O5 (17%) in the Ag line at 386 cm⁻¹; O3 (58%) and O4 (16%) in the Ag line at 356 cm⁻¹. An element's sites are numbered in the structure's order.", "With a least direct gap of only 2.76 eV in r²SCAN, the Raman strengths are rough, and in our test a gap of 1.2 eV gave ZnO the wrong strongest line. They grow fast as a gap narrows, so any error in the gap shows in them, and a laser of 2.33 eV that is near the real gap, or above it, gives other strengths, by resonance.", "A separate calculation of its harmonic spectrum, by frozen waves, found no imaginary mode at its own wavevectors."]}, "run_times": {"this_property": ["r²SCAN DFPT Γ-point phonons, permittivity and Born charges with their ground state (26 atoms, 45 k-points, further k-points of its own for the field's response): 61 s on 16 vCPUs (AMD EPYC).", "r²SCAN DFPT Raman tensors and χ⁽²⁾ with their ground state (26 atoms, 48 k-points, further k-points of its own for the field's response): 1.8 min on 16 vCPUs (Intel Xeon).", "Together these used 46 vCPU-minutes."]}}